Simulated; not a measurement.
{"formula": "KCuTe", "space_group": "P6_3/mmc", "property": "band gap", "method": {"name": "HSE06, without phonons or spin–orbit coupling, but for the values that name the coupling", "program": "dft", "known_error": "In our tests on 80 compounds of Cu or Ag, HSE06 missed the measured gap by 0.35 eV on average, and was usually too narrow."}, "notes": ["The change that spin–orbit coupling makes to the gap is from HSE06 made self-consistent with it."], "structure": {"cell": {"a": 4.424, "c": 9.887}, "sites": [["K", "2a", 0, 0, 0], ["Cu", "2c", "1/3", "2/3", 0.25], ["Te", "2d", "1/3", "2/3", 0.75]], "relaxed_in": "r²SCAN+rVV10", "starting_structure": "a measured one from the Crystallography Open Database"}, "values": {"band_gap_eV": 1.75, "gap_type": "direct", "valence_top_at": "Γ", "conduction_bottom_at": "Γ", "least_direct_gap_eV": 1.75, "band_gap_with_spin_orbit_eV": 1.56, "least_direct_gap_with_spin_orbit_eV": 1.56}, "ground_state": {"method": "r²SCAN+rVV10", "program": "dft", "energy_above_hull_meV_per_atom": 2, "band_gap_eV": 1.12, "band_gap_with_spin_orbit_eV": 1.0, "magnetic_order": "none"}, "run_times": {"this_property": ["HSE06 single point with band energies (6 atoms, 108 k-points, bands at 1 k-point): 15 s on 16 vCPUs (AMD EPYC).", "HSE06 single point (6 atoms, 32 k-points): 6 s on 16 vCPUs (Intel Xeon).", "HSE06+SOC single point (6 atoms, 32 k-points): 26 s on 16 vCPUs (AMD EPYC).", "Together these used 13 vCPU-minutes."]}}